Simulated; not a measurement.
{"formula": "Sr2Mg(BO3)2", "space_group": "R-3m", "property": "orbital make-up of the electronic states", "method": {"name": "r²SCAN, with Löwdin's projections of the states", "program": "our DFT code", "known_error": "In our tests on 61 crystals, our DFT code and VASP agreed within 0.05 eV on a centre and 1 point on a share nine times in ten, but another choice of orbitals often changes a share by 10 to 60% of itself, and typically moves a centre by 0.1 eV, or by 0.3 for an early metal's d and 0.7 for a metal's p."}, "notes": ["Our DFT code projects the states on free atoms' orbitals, made orthogonal by Löwdin's method, and our own script averages over energy, so counts and shares are approximate.", "A shell's centre is the mean energy of the middle 80% of its filled states, over all its element's atoms, and its marks are the means around their 10% and 90% points. Its count includes its share of the bonds, so a formally empty shell has one too.", "What a shell has below the lowest energy that is counted, as in the 2s bands of N, O and F, is left out, so its count can be short.", "Energies are from the valence-band top, and states are counted down to −12 eV. A shell may have gaps between its marks, so its centre is a mean and needn't be a level. Weight in a distant band can pull a mark far out, and the centre too.", "The shares of the highest filled and the lowest empty state are means over any states that are degenerate with them. Those within 0.3 eV can differ, since a flatter band nearby can outweigh that state.", "The empty d shell of Sr is projected on for the shares, and not for the counts.", "The d shell of Sr is wide enough to take in part of the neighbours' states, so its weight in the filled states can be too high.", "The remaining notes are on the crystal's structure and ground state.", "The gap in r²SCAN is typically 20 to 30% too narrow, by our tests."], "caution": "Some of these results are doubtful; see the notes after them.", "values": {"filled_shells": {"B 2p": {"electrons_per_atom": 1.0, "centre_eV": -4.54, "lower_mark_eV": -5.4, "upper_mark_eV": -3.1}, "O 2p": {"electrons_per_atom": 5.2, "centre_eV": -2.79, "lower_mark_eV": -5.7, "upper_mark_eV": -0.9}}, "shares_within_0.3_eV_of_the_valence_band_top_percent": {"O 2p": 98, "Sr 4d": 1, "the rest": 1}, "shares_within_0.3_eV_of_the_conduction_band_bottom_percent": {"Sr 4d": 15, "O 2p": 6, "B 2p": 5, "the rest": 74}, "shares_of_the_highest_filled_state_percent": {"O 2p": 99, "the rest": 1}, "shares_of_the_lowest_empty_state_percent": {"Sr 4d": 11, "O 2p": 4, "B 2p": 3, "the rest": 82}}, "structure": {"cell": {"a": 5.189, "c": 15.957}, "sites": [["Sr", "6c", 0, 0, 0.2207], ["Mg", "3a", 0, 0, 0], ["B", "6c", 0, 0, 0.4145], ["O", "18h", 0.1534, 0.8466, 0.5858]], "relaxed_in": "r²SCAN", "starting_structure": "a calculated one from the Open Quantum Materials Database"}, "ground_state": {"method": "r²SCAN", "program": "our DFT code", "energy_above_hull_meV_per_atom": 14, "magnetic_order": "none"}, "notes_on_the_results": {"notes": ["The rest of the states lies in shells that aren't named, such as most elements' outer s, or in no orbital, as between the atoms. At the conduction-band bottom it is so large that the named shells are a poor description. Most metals' empty p shells aren't projected on, so their neighbours' counts and shares take in part of that weight.", "The remaining notes are on the crystal's structure and ground state.", "The crystal lies 14 meV per atom above another structure of this formula, a measured one (COD 2215221) in space group C2/m."]}, "run_times": {"this_property": ["Our DFT code, r²SCAN single point with density of states, 2 runs (11 atoms, 6×6×6 k-mesh, 13×13×13 k-mesh for the density of states): 6 s each on 16 vCPUs (AMD EPYC).", "Of these, the runs added for the analysis of the shells (methods run: r²SCAN) used 96 vCPU-seconds.", "Of these, the runs added for the analysis of the band edges (methods run: r²SCAN) used 96 vCPU-seconds.", "A calculation may also rest on runs that weren't added for it."]}}